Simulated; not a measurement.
{"formula": "TlPbBr3", "space_group": "R3c", "property": "relaxed structure and formation energy", "method": {"name": "r²SCAN+rVV10", "program": "dft"}, "notes": ["A learned potential took the relaxation's first steps, and DFT finished it. No distortion of lower symmetry was looked for, except any that an order of spins or orbitals brings, so the crystal may be unstable against one.", "The values with spin–orbit coupling rest on a further run, with no atom moved. All the others leave it out. In our tests on four compounds of Pb, formation energies lay 0.12 eV per atom below measured enthalpies on average without the coupling, and 0.03 below with it.", "The hull is built from a list of measured and predicted phases of these elements, in the same method. Most of those were relaxed by a learned potential and then loosely by DFT, which in a few left the potential's cell as it was.", "Without spin–orbit coupling, which lowers free atoms of Tl, Pb, Bi and Po, the cohesive energy is too high.", "The formation energy is relative to hcp Tl, fcc Pb and solid Br₂.", "Without spin–orbit coupling, the gap in r²SCAN+rVV10 of a halide of Tl or Pb is typically about 10% too narrow.", "With spin–orbit coupling a gap in r²SCAN+rVV10 is usually too narrow, so it needn't be nearer the real one than the gap without."], "structure": {"cell": {"a": 8.171, "c": 19.296}, "sites": [["Tl", "6a", 0, 0, 0], ["Pb", "6a", 0, 0, 0.2229], ["Br", "18b", 0.0734, 0.361, 0.2933]], "relaxed_in": "r²SCAN+rVV10", "before_relaxation": {"source": "a calculated one from the Alexandria database", "space_group": "R3c", "cell": {"a": 8.149, "c": 20.796}, "sites": [["Tl", "6a", 0, 0, 0], ["Pb", "6a", 0, 0, 0.2094], ["Br", "18b", 0.0714, 0.3519, 0.2838]]}}, "values": {"formation_energy_eV_per_atom": -0.973, "energy_above_hull_meV_per_atom": 60, "cohesive_energy_eV_per_atom": 2.95, "band_gap_eV": 2.99, "gap_is_direct": false, "least_direct_gap_eV": 3.05, "density_g_per_cm3": 5.82, "volume_Å3_per_atom": 37.19, "magnetic_order": "none", "formation_energy_with_spin_orbit_eV_per_atom": -0.881, "band_gap_with_spin_orbit_eV": 1.89, "least_direct_gap_with_spin_orbit_eV": 1.91, "dimensions_of_bonding": 3, "is_polar": true, "nearest_neighbours_Å": {"Pb–Br": 2.98, "Tl–Br": 3.31}, "neighbours": {"Tl": "6 Br (3 at 3.31 and 3 at 3.38 Å)", "Pb": "6 Br (3 at 2.98 and 3 at 3.02 Å) [PbBr₆ octahedron, angles 84 to 101°]", "Br": "2 Pb at 2.98 and 3.02 Å and 2 Tl at 3.31 and 3.38 Å"}, "lowest_mixture_of_other_formulas": [{"formula": "TlPb2Br5", "space_group": "P2_1/c", "share_of_atoms": 0.64, "formation_energy_eV_per_atom": -1.051, "structure_is_from": "the Materials Project"}, {"formula": "Tl3PbBr5", "space_group": "P2_12_12_1", "share_of_atoms": 0.36, "formation_energy_eV_per_atom": -1.0, "structure_is_from": "the Materials Project"}], "energy_above_that_mixture_meV_per_atom": 60}, "notes_on_the_results": {"notes": ["Through its 6 Br, Tl shares a face with 1 Pb, edges with 3 Pb, and corners with 6 Tl (Tl–Br–Tl 117°) and 3 Pb. Through its 6 Br, Pb shares a face with 1 Tl, edges with 3 Tl, and corners with 3 Tl and 6 Pb (Pb–Br–Pb 144°).", "Another structure of this formula, one built by analogy in space group Cmcm, lies 43 meV per atom below the crystal. That structure has a formation energy of −1.016 eV per atom and 34.0 Å³ per atom, and is listed with 10 atoms in its primitive cell. On its own mesh of k-points, that structure's gap is 2.8 eV in r²SCAN+rVV10.", "No moments survive from a start with parallel spins.", "The band gap is indirect, from Γ to a point near k = (0.09, 0.06, 0.1). At their nearest, the two edges' k-points lie 0.12 Å⁻¹ apart. The least direct gap lies at a point near k = (0.04, 0.01, 0.03). Here k is in the reciprocal axes of the conventional cell."], "on_the_method": {"known_error": "On compounds with a large volume per atom in our tests, it missed measured formation enthalpies by 0.06 eV per atom and volumes by 1.7% on average. Its competing phases and elements may have used any of our builds. Put on one zero, their energies agreed within 0.13 meV per atom in nine of ten, but about one magnetic run in fifty ended in another state."}}, "run_times": {"relaxation_and_ground_state": ["The learned potential PET-MAD, first guess at the structure, which DFT may not use (10 atoms): 16 s on 4 vCPUs (AMD EPYC).", "r²SCAN+rVV10 single point, 2 runs (10 atoms): 10 s (16 k-points) and 21 s (3×3×3 k-mesh, spin-polarised) on 4 vCPUs (Intel Xeon).", "r²SCAN+rVV10 relaxation (10 atoms, 3×3×3 k-mesh, 7 steps): 27 s on 4 vCPUs (Intel Xeon).", "r²SCAN+rVV10 relaxation (10 atoms, 5×5×5 k-mesh, 2 steps): 8 s on 16 vCPUs (Intel Xeon).", "r²SCAN+rVV10 single point with band energies (10 atoms, 3×3×3 k-mesh, bands at 42 k-points): 9 s on 16 vCPUs (Intel Xeon).", "r²SCAN+rVV10 single point with band energies, 3 runs (10 atoms, 3×3×3 k-mesh): from 16 s (bands at 15 k-points) to 24 s (bands at 23 k-points) on 4 vCPUs (Intel Xeon), summing to 64 s.", "r²SCAN+rVV10+SOC single point with band energies, 2 runs (10 atoms, 16 k-points): 11 s (bands at 12 k-points) and 12 s (with a search for the band edges over many further k-points) on 16 vCPUs (Intel Xeon).", "Together these used 20 vCPU-minutes."]}}